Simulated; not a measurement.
{"formula": "NbN", "space_group": "Fm-3m", "property": "relaxed structure and ground state", "method": {"name": "r²SCAN", "program": "ABINIT 10.8.3", "in_general": "The crystal is relaxed with density functional theory in ABINIT, a plane-wave PAW code, using r²SCAN, a meta-GGA functional, with spin. DFT starts from a learned potential's guess (PET-MAD or PET-OMat) where that lies near the starting structure, and from the starting structure too where the guess goes far. A few collinear magnetic orders are tried wherever a moment survives, and the relaxation keeps the starting symmetry unless such an order lowers it. All this is at 0 K, for perfectly ordered crystals, without zero-point energy, spin–orbit coupling, a Hubbard U or long-range dispersion forces. ABINIT's PAW files are the JTH set, which was made with PBE.", "caveats": ["With this program's PAW files, the formation energies of some oxides, nitrides and fluorides lay 0.04 to 0.07 eV per atom from another program's in tests."]}, "values": {"volume_Å3_per_atom": 10.72, "density_g_per_cm3": 8.28, "formation_energy_eV_per_atom": -1.102, "band_gap_eV": 0.0, "magnetic_order": "none"}, "structure": {"cell": {"a": 4.411}, "sites": [["Nb", "4a", 0, 0, 0], ["N", "4b", 0.5, 0.5, 0.5]], "relaxed_in": "r²SCAN", "starting_structure": "a measured one from the Crystallography Open Database", "before_relaxation": {"space_group": "Fm-3m", "cell": {"a": 4.382}, "sites": [["Nb", "4a", 0, 0, 0], ["N", "4b", 0.5, 0.5, 0.5]]}}, "measured": ["Measured at an unlisted temperature: a = 4.382 Å (Yen et al., Journal of Applied Physics 38, 2268, 1967; COD 1539407). The relaxed volume is 2.0% larger."], "notes_on_the_results": {"notes": ["Relaxed NbN: space group Fm-3m, 2 atoms in the primitive cell, 10.72 Å³ per atom, 8.28 g/cm³", "Neighbours: Nb has 6 N at 2.21 Å and 12 Nb at 3.12 Å [NbN₆ octahedron]. N has 6 Nb at 2.21 Å.", "Formation energy: −1.102 eV per atom, from bcc Nb (space group Im-3m) and N₂ molecules.", "Magnetism: no moments. No lower state came from starting with parallel spins.", "Band gap (r²SCAN): none, so it is a metal. The density of states at the Fermi level, averaged over about 0.1 eV, is 0.44 per eV per atom."]}, "run_times": {"this_calculation": ["ABINIT, r²SCAN single point, 3 runs (2 atoms, light settings): from 23 s (12×12×12 k-mesh) to 40 s (12×12×12 k-mesh, spin-polarised) on 16 vCPUs (AMD EPYC), summing to 96 s.", "The learned potential PET-OMat, finite-difference Hessian to precondition DFT's relaxation, 2 runs (2 atoms): 10 to 12 s each on 4 vCPUs (AMD EPYC).", "ABINIT, r²SCAN relaxation, 2 runs (2 atoms, 2 steps): 51 s (17×17×17 k-mesh) and 67 s (13×13×13 k-mesh) on 16 vCPUs (AMD EPYC).", "ABINIT, r²SCAN single point with band energies (2 atoms, 2,000 k-points, bands at 177 k-points): 35 s on 16 vCPUs (AMD EPYC).", "Together these used 68 vCPU-minutes."]}}